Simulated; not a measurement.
{"formula": "BaPd(IO3)4", "space_group": "P1", "property": "formation and cohesive energy", "units": {"formation energy": "eV per atom", "cohesive energy": "eV per atom"}, "notes": ["The measured volume is a single paper's, mostly at room temperature, and other papers' can differ from it by 1 or 2%.", "These energies are for 0 K, without zero-point motion, and without spin–orbit coupling unless their method names it.", "The starting structure is a measured one from the Crystallography Open Database, with 18 atoms in the primitive cell.", "A method without structure_from relaxed the crystal itself. Its time sums all of its runs on this crystal, with any search of magnetic orders. A method with structure_from starts from that ground state, whose runs its time leaves out, and so does one with relaxed_again_from, which then relaxes the crystal by its own method. Runs on elements and free atoms, which many crystals share, are mostly left out too. Machines differ, so like runs' times can differ severalfold. K-points are counted before symmetry."], "calculated": {"the local density approximation": [{"method": "LDA", "program": "our DFT code", "notes": ["Its PAW files were made for PBE, and in tests two programs' LDA formation energies typically differed by 0.01 eV per atom, and by 0.02 in oxides."], "values": {"formation energy": -0.97}, "volume_above_measured_percent": -10.8, "vCPU_hours": 0.3, "longest_run": "Our DFT code, LDA single point (18 atoms, 48 k-points, spin-polarised): 55 s on 4 vCPUs (Intel Xeon)"}], "GGAs": [{"method": "BLYP", "program": "our DFT code", "values": {"formation energy": -0.624}, "volume_above_measured_percent": 18.8, "vCPU_hours": 0.45, "longest_run": "Our DFT code, BLYP single point (18 atoms, 36 k-points, spin-polarised): 45 s on 4 vCPUs (Intel Xeon)", "notes_on_the_results": {"notes": ["Its formation energy is from bcc Ba (space group Im-3m), fcc Pd (space group Fm-3m, ferromagnetic in BLYP, unlike the real metal), solid I₂ (space group Cmce) and O₂ molecules."]}}, {"method": "PBE", "program": "VASP 6.6.1", "values": {"formation energy": -0.687}, "volume_above_measured_percent": 9.4, "notes_on_the_results": {"notes": ["Its formation energy is from bcc Ba (space group Im-3m), fcc Pd (space group Fm-3m, ferromagnetic in PBE, unlike the real metal), solid I₂ (space group Cmce) and O₂ molecules."]}}, {"method": "PBE", "program": "our DFT code", "values": {"formation energy": -0.666}, "volume_above_measured_percent": 9.3, "vCPU_hours": 0.32, "longest_run": "Our DFT code, PBE single point (18 atoms, 36 k-points, spin-polarised): 43 s on 4 vCPUs (Intel Xeon)"}, {"method": "PBEsol", "program": "our DFT code", "values": {"formation energy": -0.752}, "volume_above_measured_percent": -2.8, "vCPU_hours": 0.43, "longest_run": "Our DFT code, PBEsol single point (18 atoms, 36 k-points, spin-polarised): 43 s on 4 vCPUs (Intel Xeon)"}, {"method": "PBEsol", "program": "VASP 6.6.1", "values": {"formation energy": -0.773}, "volume_above_measured_percent": -2.7, "notes_on_the_results": {"notes": ["Its formation energy is from bcc Ba (space group Im-3m), fcc Pd (space group Fm-3m, ferromagnetic in PBEsol, unlike the real metal), solid I₂ (space group Cmce) and O₂ molecules."]}}, {"method": "revPBE", "program": "our DFT code", "caution": "Some of these results are doubtful; see the notes after them.", "values": {"formation energy": -0.532}, "volume_above_measured_percent": 21.5, "vCPU_hours": 0.46, "longest_run": "Our DFT code, revPBE single point (18 atoms, 36 k-points, spin-polarised): 43 s on 4 vCPUs (Intel Xeon)", "notes_on_the_results": {"notes": ["Its relaxation moved far from the starting structure, so its bonding may differ from the real crystal's.", "Its formation energy is from bcc Ba (space group Im-3m), fcc Pd (space group Fm-3m, ferromagnetic in revPBE, unlike the real metal), solid I₂ (space group Cmce) and O₂ molecules."]}}, {"method": "RPBE", "program": "our DFT code", "caution": "Some of these results are doubtful; see the notes after them.", "values": {"formation energy": -0.532}, "volume_above_measured_percent": 25.3, "vCPU_hours": 0.53, "longest_run": "Our DFT code, RPBE single point (18 atoms, 36 k-points, spin-polarised): 46 s on 4 vCPUs (Intel Xeon)", "notes_on_the_results": {"notes": ["Its relaxation moved far from the starting structure, so its bonding may differ from the real crystal's.", "Its formation energy is from bcc Ba (space group Im-3m), fcc Pd (space group Fm-3m, ferromagnetic in RPBE, unlike the real metal), solid I₂ (space group Cmce) and O₂ molecules."]}}], "GGAs with dispersion forces": [{"method": "BEEF-vdW", "program": "VASP 6.6.1", "values": {"formation energy": -0.693}, "volume_above_measured_percent": 11.6, "notes_on_the_results": {"notes": ["Its formation energy is from bcc Ba (space group Im-3m), fcc Pd (space group Fm-3m, ferromagnetic in BEEF-vdW, unlike the real metal), solid I₂ (space group Cmce) and O₂ molecules."]}}, {"method": "optB86b-vdW", "program": "VASP 6.6.1", "values": {"formation energy": -0.804}, "volume_above_measured_percent": -3.1, "notes_on_the_results": {"notes": ["Its formation energy is from bcc Ba (space group Im-3m), fcc Pd (space group Fm-3m, ferromagnetic in optB86b-vdW, unlike the real metal), solid I₂ (space group Cmce) and O₂ molecules."]}}, {"method": "optB88-vdW", "program": "VASP 6.6.1", "values": {"formation energy": -0.831}, "volume_above_measured_percent": -1.4, "notes_on_the_results": {"notes": ["Its formation energy is from bcc Ba (space group Im-3m), fcc Pd (space group Fm-3m, ferromagnetic in optB88-vdW, unlike the real metal), solid I₂ (space group Cmce) and O₂ molecules."]}}, {"method": "PBE+D3", "program": "our DFT code", "values": {"formation energy": -0.721}, "volume_above_measured_percent": 0.3, "vCPU_hours": 0.38, "longest_run": "Our DFT code, PBE+D3 single point (18 atoms, 36 k-points, spin-polarised): 44 s on 4 vCPUs (Intel Xeon)"}, {"method": "rev-vdW-DF2", "program": "VASP 6.6.1", "values": {"formation energy": -0.79}, "volume_above_measured_percent": -2.2, "notes_on_the_results": {"notes": ["Its formation energy is from bcc Ba (space group Im-3m), fcc Pd (space group Fm-3m, ferromagnetic in rev-vdW-DF2, unlike the real metal), solid I₂ (space group Cmce) and O₂ molecules."]}}, {"method": "revPBE+D3", "program": "our DFT code", "values": {"formation energy": -0.64}, "volume_above_measured_percent": 0.8, "vCPU_hours": 0.49, "longest_run": "Our DFT code, revPBE+D3 single point (18 atoms, 36 k-points, spin-polarised): 47 s on 4 vCPUs (Intel Xeon)"}, {"method": "rVV10", "program": "VASP 6.6.1", "values": {"formation energy": -0.816}, "volume_above_measured_percent": 0.3, "notes_on_the_results": {"notes": ["Its formation energy is from bcc Ba (space group Im-3m), fcc Pd (space group Fm-3m, ferromagnetic in rVV10, unlike the real metal), solid I₂ (space group Cmce) and O₂ molecules."]}}, {"method": "vdW-DF-cx", "program": "VASP 6.6.1", "values": {"formation energy": -0.766}, "volume_above_measured_percent": -4.3}, {"method": "vdW-DF2", "program": "VASP 6.6.1", "values": {"formation energy": -0.806}, "volume_above_measured_percent": 10.3, "notes_on_the_results": {"notes": ["Its formation energy is from bcc Ba (space group Im-3m), fcc Pd (space group Fm-3m, ferromagnetic in vdW-DF2, unlike the real metal), solid I₂ (space group Cmce) and O₂ molecules."]}}, {"method": "vdW-DF3-opt2", "program": "VASP 6.6.1", "values": {"formation energy": -0.825}, "volume_above_measured_percent": -3.8, "notes_on_the_results": {"notes": ["Its formation energy is from bcc Ba (space group Im-3m), fcc Pd (space group Fm-3m, ferromagnetic in vdW-DF3-opt2, unlike the real metal), solid I₂ (space group Cmce) and O₂ molecules."]}}], "meta-GGAs": [{"method": "LAK", "program": "VASP 6.6.1", "values": {"formation energy": -0.827}, "volume_above_measured_percent": 5.3, "notes_on_the_results": {"notes": ["Its formation energy is from bcc Ba (space group Im-3m), fcc Pd (space group Fm-3m, ferromagnetic in LAK, unlike the real metal), solid I₂ (space group Cmce) and O₂ molecules."]}}, {"method": "MS2", "program": "VASP 6.6.1", "values": {"formation energy": -0.766}, "volume_above_measured_percent": 0.8, "notes_on_the_results": {"notes": ["Its formation energy is from bcc Ba (space group Im-3m), fcc Pd (space group Fm-3m, ferromagnetic in MS2, unlike the real metal), solid I₂ (space group Cmce) and O₂ molecules."]}}, {"method": "revTPSS", "program": "VASP 6.6.1", "notes": ["In our tests this functional took one or more elements, which it isn't run on, to energies that seem too low by over 0.1 eV per atom. A compound could do the same."], "values": {"formation energy": -0.672}, "volume_above_measured_percent": 1.7, "notes_on_the_results": {"notes": ["Its formation energy is from bcc Ba (space group Im-3m), fcc Pd (space group Fm-3m, ferromagnetic in revTPSS, unlike the real metal), solid I₂ (space group Cmce) and O₂ molecules."]}}, {"method": "r²SCAN", "program": "our DFT code", "values": {"formation energy": -0.727, "cohesive energy": 3.24}, "volume_above_measured_percent": 1.8, "vCPU_hours": 0.38, "longest_run": "Our DFT code, r²SCAN single point (18 atoms, 140 k-points): 17 s on 16 vCPUs (AMD EPYC)", "notes_on_the_results": {"notes": ["Its formation energy is from bcc Ba (space group Im-3m), fcc Pd (space group Fm-3m, ferromagnetic in r²SCAN, unlike the real metal; the moments lower it by about 10 meV per atom), solid I₂ (space group Cmce) and O₂ molecules."]}}, {"method": "r²SCAN", "program": "VASP 6.6.1", "values": {"formation energy": -0.763, "cohesive energy": 3.25}, "volume_above_measured_percent": 1.9, "notes_on_the_results": {"notes": ["Its formation energy is from bcc Ba (space group Im-3m), fcc Pd (space group Fm-3m, ferromagnetic in r²SCAN, unlike the real metal; the moments lower it by about 10 meV per atom), solid I₂ (space group Cmce) and O₂ molecules."]}}, {"method": "r²SCAN+D3", "program": "our DFT code", "values": {"formation energy": -0.756}, "volume_above_measured_percent": -1.8, "vCPU_hours": 0.55, "longest_run": "Our DFT code, r²SCAN+D3 single point (18 atoms, 140 k-points): 32 s on 16 vCPUs (Intel Xeon)", "notes_on_the_results": {"notes": ["Its formation energy is from bcc Ba (space group Im-3m), fcc Pd (space group Fm-3m, ferromagnetic in r²SCAN+D3, unlike the real metal; the moments lower it by about 10 meV per atom), solid I₂ (space group Cmce) and O₂ molecules."]}}, {"method": "r²SCAN+D4", "program": "our DFT code", "values": {"formation energy": -0.766}, "volume_above_measured_percent": -1.5, "vCPU_hours": 0.39, "longest_run": "Our DFT code, r²SCAN+D4 single point (18 atoms, 140 k-points): 20 s on 16 vCPUs (AMD EPYC)", "notes_on_the_results": {"notes": ["Its formation energy is from bcc Ba (space group Im-3m), fcc Pd (space group Fm-3m, ferromagnetic in r²SCAN+D4, unlike the real metal; the moments lower it by about 10 meV per atom), solid I₂ (space group Cmce) and O₂ molecules."]}}, {"method": "r²SCAN+rVV10", "program": "our DFT code", "values": {"formation energy": -0.782, "cohesive energy": 3.38}, "volume_above_measured_percent": -3.6, "vCPU_hours": 0.51, "longest_run": "Our DFT code, r²SCAN+rVV10 relaxation (18 atoms, 36 k-points, 9 steps): 32 s on 16 vCPUs (Intel Xeon)", "notes_on_the_results": {"notes": ["Its formation energy is from bcc Ba (space group Im-3m), fcc Pd (space group Fm-3m, ferromagnetic in r²SCAN+rVV10, unlike the real metal; the moments lower it by about 10 meV per atom), solid I₂ (space group Cmce) and O₂ molecules."]}}, {"method": "SCAN", "program": "VASP 6.6.1", "values": {"formation energy": -0.8}, "volume_above_measured_percent": -0.3, "notes_on_the_results": {"notes": ["Its formation energy is from bcc Ba (space group Im-3m), fcc Pd (space group Fm-3m, ferromagnetic in SCAN, unlike the real metal), solid I₂ (space group Cmce) and O₂ molecules."]}}, {"method": "r²SCAN+rVV10, corrected for spin–orbit coupling", "program": "our DFT code", "structure_from": "r²SCAN+rVV10", "spin_orbit_shift_from": {"formation energy": "r²SCAN+rVV10+SOC in our DFT code"}, "values": {"formation energy": -0.769}, "vCPU_hours": 0.25, "longest_run": "Our DFT code, r²SCAN+rVV10+SOC single point with band energies (18 atoms, 24 k-points, bands at 16 k-points): 39 s on 16 vCPUs (Intel Xeon)", "notes_on_the_results": {"notes": ["Its formation energy is from bcc Ba (space group Im-3m), fcc Pd (space group Fm-3m, ferromagnetic in r²SCAN+rVV10, unlike the real metal; the moments lower it by about 10 meV per atom), solid I₂ (space group Cmce) and O₂ molecules."]}}, {"method": "r²SCAN, corrected for spin–orbit coupling", "program": "our DFT code", "structure_from": "r²SCAN", "spin_orbit_shift_from": {"formation energy": "r²SCAN+SOC in our DFT code"}, "values": {"formation energy": -0.714}, "vCPU_hours": 0.15, "longest_run": "Our DFT code, r²SCAN+SOC single point with band energies (18 atoms, 24 k-points, bands at 15 k-points): 33 s on 16 vCPUs (Intel Xeon)", "notes_on_the_results": {"notes": ["Its formation energy is from bcc Ba (space group Im-3m), fcc Pd (space group Fm-3m, ferromagnetic in r²SCAN, unlike the real metal; the moments lower it by about 10 meV per atom), solid I₂ (space group Cmce) and O₂ molecules."]}}], "hybrid functionals": [{"method": "B3LYP", "program": "our DFT code", "values": {"formation energy": -0.624}, "volume_above_measured_percent": 12.6, "vCPU_hours": 1.5, "longest_run": "Our DFT code, B3LYP relaxation (18 atoms, 24 k-points, 7 steps): 2.4 min on 16 vCPUs (Intel Xeon)", "notes_on_the_results": {"notes": ["Its formation energy is from bcc Ba (space group Im-3m), fcc Pd (space group Fm-3m, ferromagnetic in the lowest state that our search found in B3LYP, unlike the real metal), solid I₂ (space group Cmce) and O₂ molecules."]}}, {"method": "HSE06", "program": "our DFT code", "values": {"formation energy": -0.613}, "volume_above_measured_percent": 5.5, "vCPU_hours": 1.1, "longest_run": "Our DFT code, HSE06 relaxation (18 atoms, 24 k-points, 8 steps): 64 s on 16 vCPUs (AMD EPYC)", "notes_on_the_results": {"notes": ["Its formation energy is from bcc Ba (space group Im-3m), fcc Pd (space group Fm-3m, ferromagnetic in the lowest state that our search found in HSE06, unlike the real metal; the moments lower it by about 50 meV per atom), solid I₂ (space group Cmce) and O₂ molecules."]}}, {"method": "HSE06", "program": "VASP 6.6.1", "values": {"formation energy": -0.643}, "volume_above_measured_percent": 5.3, "notes_on_the_results": {"notes": ["Its formation energy is from bcc Ba (space group Im-3m), fcc Pd (space group Fm-3m, ferromagnetic in the lowest state that our search found in HSE06, unlike the real metal; the moments lower it by about 50 meV per atom), solid I₂ (space group Cmce) and O₂ molecules."]}}, {"method": "HSE06+D3", "program": "our DFT code", "values": {"formation energy": -0.665}, "volume_above_measured_percent": -4.2, "vCPU_hours": 1.3, "longest_run": "Our DFT code, HSE06 single point with band energies (18 atoms, 48 k-points, bands at 5 k-points): 81 s on 16 vCPUs (Intel Xeon)", "notes_on_the_results": {"notes": ["Its formation energy is from bcc Ba (space group Im-3m), fcc Pd (space group Fm-3m, ferromagnetic in the lowest state that our search found in HSE06+D3, unlike the real metal; the moments lower it by about 50 meV per atom), solid I₂ (space group Cmce) and O₂ molecules."]}}, {"method": "HSEsol", "program": "our DFT code", "values": {"formation energy": -0.688}, "volume_above_measured_percent": -2.8, "vCPU_hours": 6.3, "longest_run": "Our DFT code, HSEsol relaxation (18 atoms, 24 k-points, 10 steps): 15 min on 16 vCPUs (AMD EPYC)", "notes_on_the_results": {"notes": ["Its formation energy is from bcc Ba (space group Im-3m), fcc Pd (space group Fm-3m, ferromagnetic in the lowest state that our search found in HSEsol, unlike the real metal), solid I₂ (space group Cmce) and O₂ molecules."]}}, {"method": "PBE0", "program": "our DFT code", "values": {"formation energy": -0.623}, "volume_above_measured_percent": 5.2, "vCPU_hours": 1.1, "longest_run": "Our DFT code, PBE0 relaxation (18 atoms, 24 k-points, 8 steps): 77 s on 16 vCPUs (AMD EPYC)", "notes_on_the_results": {"notes": ["Its formation energy is from bcc Ba (space group Im-3m), fcc Pd (space group Fm-3m, ferromagnetic in the lowest state that our search found in PBE0, unlike the real metal), solid I₂ (space group Cmce) and O₂ molecules."]}}, {"method": "r²SCAN0", "program": "our DFT code", "values": {"formation energy": -0.661}, "volume_above_measured_percent": 0.7, "vCPU_hours": 1.3, "longest_run": "Our DFT code, r²SCAN0 relaxation (18 atoms, 24 k-points, 10 steps): 2.2 min on 16 vCPUs (AMD EPYC)", "notes_on_the_results": {"notes": ["Its formation energy is from bcc Ba (space group Im-3m), fcc Pd (space group Fm-3m, ferromagnetic in the lowest state that our search found in r²SCAN0, unlike the real metal), solid I₂ (space group Cmce) and O₂ molecules."]}}, {"method": "r²SCANh", "program": "our DFT code", "values": {"formation energy": -0.698}, "volume_above_measured_percent": 1.4, "vCPU_hours": 1.3, "longest_run": "Our DFT code, r²SCANh relaxation (18 atoms, 24 k-points, 8 steps): 2.2 min on 16 vCPUs (Intel Xeon)", "notes_on_the_results": {"notes": ["Its formation energy is from bcc Ba (space group Im-3m), fcc Pd (space group Fm-3m, ferromagnetic in the lowest state that our search found in r²SCANh, unlike the real metal), solid I₂ (space group Cmce) and O₂ molecules."]}}, {"method": "HSE06, corrected for spin–orbit coupling", "program": "our DFT code", "structure_from": "HSE06", "spin_orbit_shift_from": {"formation energy": "r²SCAN+SOC in our DFT code"}, "values": {"formation energy": -0.6}, "vCPU_hours": 1.3, "longest_run": "Our DFT code, HSE06+SOC single point with band energies (18 atoms, 18 k-points, bands at 3 k-points): 2.4 min on 32 vCPUs (AMD EPYC)", "notes_on_the_results": {"notes": ["Its formation energy is from bcc Ba (space group Im-3m), fcc Pd (space group Fm-3m, ferromagnetic in the lowest state that our search found in HSE06, unlike the real metal; the moments lower it by about 50 meV per atom), solid I₂ (space group Cmce) and O₂ molecules."]}}]}, "without_a_value": [{"methods": ["AM05 in VASP"], "why": "It ran, and gave no value of this that we count. Its report says: Elemental O couldn't be calculated in AM05, so there is no formation energy."}, {"methods": ["r²SCAN in ABINIT"]}, {"methods": ["r²SCAN-L in VASP"], "why": "Our set-up doesn't run it."}, {"methods": ["OFR2 in VASP"], "why": "Our set-up doesn't run it."}]}